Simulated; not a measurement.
{"formula": "GeAsSe", "space_group": "C2/m", "property": "band gap under pressure", "method": {"name": "r²SCAN+rVV10, from cells of slightly less and more volume with the shape and atoms relaxed, at 0 K", "program": "dft", "known_error": "In our tests of r²SCAN on nine mostly stiff crystals without moments, the gap's dE/d ln V was on average 1.0 eV from the measured one and its dE/dP 7 meV per GPa, though a soft crystal's error per GPa can be many times that."}, "notes": ["Its molecules, chains or layers are only weakly bound to one another, so the modulus, and any slope per GPa, is rough."], "caution": "Some of these results are doubtful; see the notes after them.", "structure": {"cell": {"a": 11.511, "b": 3.84, "c": 6.773, "beta": 93.78}, "sites": [["Ge", "4i", 0.0514, 0, 0.2916], ["As", "4i", 0.4003, 0, 0.9192], ["Se", "4i", 0.1454, 0, 0.6151]], "relaxed_in": "r²SCAN+rVV10", "starting_structure": "a calculated one from the Alexandria database"}, "values": {"gap_slope_with_pressure_meV_per_GPa": null, "gap_slope_with_log_volume_eV": null, "least_direct_gap_slope_with_log_volume_eV": 0.67, "hydrostatic_bulk_modulus_GPa": 23.7}, "ground_state": {"method": "r²SCAN+rVV10", "program": "dft", "energy_above_hull_meV_per_atom": 59, "band_gap_eV": 0.65, "magnetic_order": "none"}, "notes_on_the_results": {"notes": ["With 2% less and more volume (steps of 0.02 in ln V), and the shape and atoms relaxed, the pressure changes by +0.52 and −0.43 GPa, which is a bulk modulus of 23.7 GPa. Each 1% of volume changes a by 0.60%, b by 0.14% and c by 0.28%, and the angles too.", "The r²SCAN+rVV10 gap changes by −55 meV when squeezed and by +16 meV when stretched. Those make no single slope, as the bottom of the conduction bands moves to another k-point when stretched. The squeezed side alone gives a dE/d ln V of 2.77 eV and the stretched side 0.80, and neither counts as a result.", "The least direct gap changes by −13 meV when squeezed and by +14 meV when stretched, so its dE/d ln V is 0.67 eV and its dE/dP is −28.1 meV per GPa.", "A slope of under 1 eV in the volume is within the method's error, so even its sign is unsure.", "The remaining notes are on the crystal's structure and ground state.", "The crystal lies 59 meV per atom above another structure of this formula, a measured one (COD 1524563) in space group Pnna.", "At its size, the gap in r²SCAN+rVV10 is typically 20 to 40% too narrow, by our tests, and can be under half the real one."]}, "run_times": {"this_property": ["r²SCAN+rVV10 relaxation in a fixed cell, 7 runs (6 atoms, 288 k-points): from 6 s (1 step) to 17 s (6 steps) on 16 vCPUs, summing to 91 s.", "r²SCAN+rVV10 single point with band energies, 3 runs (6 atoms, 162 k-points, bands at 67 k-points): 10 to 13 s each on 4 vCPUs (AMD EPYC), summing to 34 s.", "Together these used 27 vCPU-minutes."]}}